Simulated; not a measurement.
{"formula": "CoIn2SnO6", "space_group": "R3", "property": "electric field gradients and quadrupole couplings", "method": {"name": "r²SCAN+U (U = 2.3 eV on Co)", "program": "dft", "known_error": "In our tests on 74 crystals, none a known magnet or with a U, 83 quadrupole couplings lay typically 10% from the measured ones, but small ones can be far off, and in four salts with nearly degenerate d orbitals Fe's Mössbauer splittings were mostly 1.6 to 3 times too large."}, "notes": ["The gradients are for atoms at rest. Vzz is the tensor's principal value of largest size. A coupling is the size of eQVzz/h, for the isotope's tabulated quadrupole moment Q (Stone, IAEA, INDC(NDS)-0833, 2021). A site's number counts its element's sites in the structure's order.", "Spin–orbit coupling is left out, which can move the gradients at and beside In and Sn. In our tests it moved some heavy elements' by next to nothing, and Bi's in Bi₂Se₃ by over half.", "The gradients are those of the magnetic state, whose order, uneven filling of the orbitals or slight distortion can give a site a gradient or an asymmetry that the structure's symmetry forbids. Where it makes a site's atoms differ, the largest is given. An NQR line leaves out the hyperfine field of that order, which would split it.", "The remaining notes are on the crystal's structure and ground state.", "In our tests on oxides, the gap in r²SCAN with a U missed measured ones by 0.5 eV on average, and was about as often too wide as too narrow.", "r²SCAN+U can choose the wrong magnetic order, or give one to a crystal that really has none."], "caution": "Some of these results are doubtful; see the notes after them.", "structure": {"cell": {"a": 5.403, "c": 14.301}, "sites": [["Co", "3a", 0, 0, 0], ["In", "3a", 0, 0, 0.2167], ["In", "3a", 0, 0, 0.718], ["Sn", "3a", 0, 0, 0.5067], ["O", "9b", 0.012, 0.7123, 0.6056], ["O", "9b", 0.0205, 0.3131, 0.1075]], "relaxed_in": "r²SCAN+U (U = 2.3 eV on Co)", "starting_structure": "a calculated one from the Alexandria database"}, "values": {"sites": {"Co": {"Vzz_1e21_V_per_m2": 9.19, "asymmetry": 0.0, "isotope": "59Co", "quadrupole_coupling_size_MHz": 93.3, "highest_NQR_line_MHz": 20.0}, "In1": {"Vzz_1e21_V_per_m2": 7.07, "asymmetry": 0.0, "Vzz_axis": "along c", "isotope": "115In", "quadrupole_coupling_size_MHz": 132, "highest_NQR_line_MHz": 22.0}, "In2": {"Vzz_1e21_V_per_m2": 4.75, "asymmetry": 0.0, "Vzz_axis": "along c", "isotope": "115In", "quadrupole_coupling_size_MHz": 88.7, "highest_NQR_line_MHz": 14.8}, "Sn": {"Vzz_1e21_V_per_m2": 2.58, "asymmetry": 0.0}, "O1": {"Vzz_1e21_V_per_m2": -4.39, "asymmetry": 0.13, "isotope": "17O", "quadrupole_coupling_size_MHz": 2.72, "highest_NQR_line_MHz": 0.813}, "O2": {"Vzz_1e21_V_per_m2": -5.64, "asymmetry": 0.81, "isotope": "17O", "quadrupole_coupling_size_MHz": 3.49, "highest_NQR_line_MHz": 0.952}}}, "ground_state": {"method": "r²SCAN+U", "program": "dft", "energy_above_hull_meV_per_atom": 26, "magnetic_order": "antiferromagnetic"}, "notes_on_the_results": {"notes": ["By Löwdin's projections, In1's p orbital along the axis of Vzz holds 0.39 electrons, and the two across it 0.40 each on average; In2's p orbital along the axis of Vzz holds 0.38 electrons, and the two across it 0.41 each on average. These counts move charge from anions to cations, so they compare only between sites with like neighbours, and to about 0.03 electron. In our tests an imbalance of under 0.2 electron followed the gradient poorly.", "Where the asymmetry is near 1, Vzz's sign and axis say little.", "The remaining notes are on the crystal's structure and ground state.", "The electrons with a U may settle in several states, and this is the lowest that a search found in this cell."]}, "run_times": {"this_property": ["r²SCAN+U single point with electric field gradients (20 atoms, 200 k-points, spin-polarised): 99 s on 16 vCPUs (AMD EPYC).", "r²SCAN+U single point (20 atoms, 200 k-points, spin-polarised): 1.9 min on 16 vCPUs (AMD EPYC).", "Together these used 57 vCPU-minutes."]}}